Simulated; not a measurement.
{"formula": "SrSnV2O8", "space_group": "P-3m1", "property": "elastic stiffness", "method": {"name": "r²SCAN, from the stresses under strains of about 1% with the atoms relaxed, at 0 K", "program": "dft", "known_error": "In our tests of r²SCAN on semiconductors and insulators without moments, the bulk modulus was typically 6% from the measured one (167 crystals), and the shear modulus 4%, mostly too high (57)."}, "notes": ["The constants are the independent ones, in Voigt's notation, with x along a and y in the plane of a and b.", "The first three moduli are a polycrystal's, as Hill's means of Reuss's and Voigt's bounds, and they give the sound speeds and the Debye temperature. The hydrostatic bulk modulus is a single crystal's, in the limit of zero pressure. The minimum conductivity is Cahill's estimate of what vibrations alone would carry in the same solid fully disordered, at high temperature, and isn't the crystal's.", "An elastically stable crystal can still have unstable vibrations.", "The values leave out spin–orbit coupling.", "The remaining notes are on the crystal's structure and ground state.", "In our tests on thirteen oxides of pentavalent V, the gap in r²SCAN was from 13% narrower than the measured one to 30% wider, and more often wider."], "caution": "The crystal's structure or ground state is in some doubt; see the notes after the results.", "structure": {"cell": {"a": 5.564, "c": 6.874}, "sites": [["Sr", "1a", 0, 0, 0], ["Sn", "1b", 0, 0, 0.5], ["V", "2d", "1/3", "2/3", 0.2363], ["O", "2d", "1/3", "2/3", 0.999], ["O", "6i", 0.1617, 0.8383, 0.3102]], "relaxed_in": "r²SCAN", "starting_structure": "a calculated one from the Alexandria database"}, "values": {"bulk_modulus_GPa": 79.2, "shear_modulus_GPa": 27.9, "young_modulus_GPa": 75.0, "poisson_ratio": 0.34, "elastically_stable": true, "elastic_constants_GPa": {"C11": 148, "C12": 75.6, "C13": 44.0, "C33": 109, "C44": 21.7, "C14": 12.5}, "density_g_per_cm3": 3.93, "hydrostatic_bulk_modulus_GPa": 77.1, "bulk_modulus_bounds_GPa": [77.1, 81.3], "shear_modulus_bounds_GPa": [23.9, 31.9], "universal_anisotropy_index": 1.7, "bulk_over_shear_modulus": 2.84, "young_moduli_along_x_y_z_GPa": [88.1, 88.1, 91.8], "linear_compressibilities_along_x_y_z_per_TPa": [3.18, 3.18, 6.6], "longitudinal_sound_speed_km_per_s": 5.44, "transverse_sound_speed_km_per_s": 2.67, "mean_sound_speed_km_per_s": 2.99, "debye_temperature_K": 359, "minimum_lattice_thermal_conductivity_W_per_m_K": 0.97}, "ground_state": {"method": "r²SCAN", "program": "dft", "energy_above_hull_meV_per_atom": 33, "magnetic_order": "none"}, "notes_on_the_results": {"notes": ["The remaining notes are on the crystal's structure and ground state.", "The crystal lies 33 meV per atom above another structure of this formula, one built by analogy with a form of SrSnP₂O₈, in space group C2/c."]}, "run_times": {"this_property": ["r²SCAN relaxation in a fixed cell for the elastic constants, 4 runs (12 atoms, 135 k-points): from 12 s (5 steps) to 14 s (6 steps) on 16 vCPUs (AMD EPYC), summing to 51 s.", "r²SCAN relaxation in a fixed cell for the elastic constants (12 atoms, 135 k-points, 2 steps): 11 s on 4 vCPUs (AMD EPYC).", "Together these used 14 vCPU-minutes."]}}